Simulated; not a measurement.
{"formula": "HfTiCN", "space_group": "R3m", "property": "optical response and colour of a metal", "method": {"name": "r²SCAN", "program": "dft", "known_error": "In our tests on 21 metals, its reflectance near 633 nm missed the measured one by 4 percentage points in the median, but by 19 to 28 in copper, TiN and AuAl₂, and in an earlier test by 38 in VN."}, "notes": ["The spectrum is that of independent particles, without local fields or spin–orbit coupling. The free electrons' damping isn't calculated, but taken as 0.1 eV. The transitions between bands are smeared by 0.1 eV, and their lifetimes, which would smooth peaks and dips, are left out.", "A reflectance is a flat surface's at normal incidence, and the colour is that of its mirror reflection in daylight. They and ε are means over polarisations. The film is free-standing and has that mean ε, and the sunlight is AM1.5G. The sphere is far smaller than the wavelength, and a value for a range is a mean over photon energy. The dip is the lowest clear local minimum from 390 to 750 nm, and its place is only rough.", "The lowest plasmon is taken as the first energy at which ε₁ rises through zero with an ε₂ under 2, or under 5 if that zero is sharp. The strongest peak of energy loss can lie far higher. Over 8 eV ε₁ often grazes zero, so the plasmon can be many eV wide, and another zero could have counted. Its energy hasn't been tested against measurement."], "values": {"unscreened_plasma_energy_of_free_electrons_eV": 6.17, "least_unscreened_plasma_energy_over_polarisations_eV": 6.09, "polarisation_of_plasmon_and_onset": "none, as they are those of the mean ε", "lowest_plasmon_eV": 17.63, "interband_onset_eV": null, "reflectance_percent": {"450 nm": 30, "550 nm": 22, "633 nm": 26, "650 nm": 29}, "permittivity_at_633_nm": {"ε1": 0.82, "ε2": 4.5}, "dip_in_reflectance": {"wavelength_nm": 570, "reflectance_percent": 22}, "interband_ε2": {"0.5 eV": 9.2, "0.75 eV": 2.9, "1 eV": 4.6, "1.25 eV": 5.1, "1.5 eV": 4.5, "2 eV": 4.0, "3 eV": 8.8, "5 eV": 10}, "colour_CIELAB": {"L*": 56, "a*": 6, "b*": -10, "C*": 12}, "sunlight_absorbed_by_an_opaque_piece_percent": 46, "daylight_through_a_10_nm_film_percent": 61, "width_of_hyperbolic_range_eV": 0.0, "absorption_of_a_small_sphere_in_water_um2_per_um3": {"400 to 700 nm": 16, "700 to 1350 nm": 15}, "mean_interband_ε2_from_800_to_2500_nm": 4.6}, "structure": {"cell": {"a": 3.146, "c": 15.363}, "sites": [["Hf", "3a", 0, 0, 0], ["Ti", "3a", 0, 0, 0.4978], ["C", "3a", 0, 0, 0.7535], ["N", "3a", 0, 0, 0.2466]], "relaxed_in": "r²SCAN", "starting_structure": "a calculated one from the Materials Project"}, "ground_state": {"method": "r²SCAN", "program": "dft", "energy_above_hull_meV_per_atom": 53, "magnetic_order": "none"}, "notes_on_the_results": {"notes": ["The free electrons' plasma energy is 6.17 eV (6.2 across c and 6.1 along c). The mean ε₁ first rises through zero at 1.90 eV, but with an ε₂ of 4.6 that is too damped to count as a plasmon. With such a loss a zero counts only if its width is under a fifth of its energy, and this one's width is 0.70 eV. The lowest zero that is sharp, or has little loss, is the plasmon at 17.63 eV.", "Up to 8 eV, the mean ε₂ of the transitions between bands has local peaks of 5.2 at 1.2 eV and 11 at 4.6 eV. It is already over 1 at 0.3 eV, the lowest energy that is looked at, so no onset is given. A clear window, in which it stays under 1 just above the plasmon, is looked for only where the plasmon lies under 5 eV.", "Between 0.5 and 5 eV, a small sphere of it in water absorbs with its most prominent peak at 1.71 eV, where its cross-section for each volume is 37 μm² per μm³ and ε is −3.1 + 4.5i for the polarisation that absorbs most. The sphere's plasmon needs ε₁ near −3.5 and a small ε₂.", "From 7.35 eV to 8 eV, the highest that is looked at, ε₁ is negative for one polarisation and positive for another, and that is the widest of several such stretches. But to count as hyperbolic it has to be larger in size than ε₂ in both, and no such range is 0.05 eV wide. Within that stretch it comes nearest at 7.56 eV, where ε is −0.73 + 7.4i across c and 0.25 + 6.3i along c."]}, "run_times": {"this_property": ["r²SCAN single point with independent-particle optics (4 atoms, 1,372 k-points, 50 bands, k·p interpolation between the k-points): 41 s on 4 vCPUs (AMD EPYC)."]}}